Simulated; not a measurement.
{"formula": "CaGa2GeO6", "space_group": "C2/c", "property": "relaxed structure and formation energy", "method": {"name": "r²SCAN", "program": "dft", "known_error": "On oxides and halides in our tests, it missed measured formation enthalpies by 0.07 eV per atom and volumes by 1% on average. Its competing phases and elements may have used one too. Put on one zero, their energies agreed within 0.13 meV per atom in nine of ten, but about one magnetic run in fifty ended in another state."}, "notes": ["A learned potential took the relaxation's first steps, and DFT finished it. No distortion of lower symmetry was looked for, except any that an order of spins or orbitals brings, so the crystal may be unstable against one.", "The hull is built from a list of measured and predicted phases of these elements, in the same method. Most of those were relaxed by a learned potential and then loosely by DFT, which in a few left the potential's cell as it was.", "A label such as O1 counts that element's sites, in the structure's order.", "Our list of phases has no other structure of this formula, so none was compared.", "The gap in r²SCAN is typically 20 to 30% too narrow, by our tests."], "values": {"formation_energy_eV_per_atom": -2.252, "energy_above_hull_meV_per_atom": 91, "cohesive_energy_eV_per_atom": 5.12, "band_gap_eV": 3.43, "gap_is_direct": false, "least_direct_gap_eV": 3.48, "density_g_per_cm3": 4.46, "volume_Å3_per_atom": 12.97, "magnetic_order": "none", "dimensions_of_bonding": 3, "is_polar": false, "nearest_neighbours_Å": {"Ge–O": 1.74, "Ga–O": 1.86, "Ca–O": 2.36}, "neighbours": {"Ca": "8 O (2 at 2.36, 4 at 2.44 and 2 at 3.09 Å)", "Ga": "5 O at 1.86 to 2.06 Å [GaO₅ trigonal bipyramid]", "Ge": "4 O (2 at 1.74 and 2 at 1.77 Å) [GeO₄, with angles of 98, 99, 113 and 131°]", "O1": "1 Ge at 1.74 Å, 1 Ga at 1.89 Å (Ge–O–Ga 134°) and 1 Ca at 2.44 Å", "O2": "3 Ga (1 at 1.86, 1 at 1.88 and 1 at 2.06 Å) and 1 Ca at 3.09 Å", "O3": "1 Ge at 1.77 Å, 1 Ga at 1.94 Å (Ge–O–Ga 128°) and 2 Ca at 2.36 and 2.44 Å"}, "shortest_distances_of_other_pairs_Å": {"Ga–Ga": 2.88, "Ca–Ge": 3.11, "Ga–Ge": 3.34, "Ca–Ga": 3.62, "Ca–Ca": 3.73}, "lowest_mixture_of_other_formulas": [{"formula": "Ca3Ga2Ge3O12", "space_group": "Ia-3d", "share_of_atoms": 0.667, "formation_energy_eV_per_atom": -2.47, "structure_is_from": "the Materials Project"}, {"formula": "Ga2O3", "space_group": "C2/m", "share_of_atoms": 0.333, "formation_energy_eV_per_atom": -2.087, "structure_is_from": "the Materials Project"}], "energy_above_that_mixture_meV_per_atom": 91}, "structure": {"cell": {"a": 8.932, "b": 10.875, "c": 5.921, "beta": 115.54}, "sites": [["Ca", "4e", 0, 0.1043, 0.25], ["Ga", "8f", 0.132, 0.4216, 0.1642], ["Ge", "4e", 0, 0.8087, 0.25], ["O", "8f", 0.0987, 0.2581, 0.0459], ["O", "8f", 0.1221, 0.4402, 0.4727], ["O", "8f", 0.1279, 0.084, 0.6896]], "relaxed_in": "r²SCAN", "before_relaxation": {"source": "a calculated one from the Alexandria database", "space_group": "C2/c", "cell": {"a": 9.062, "b": 11.024, "c": 5.978, "beta": 115.37}, "sites": [["Ca", "4e", 0, 0.1036, 0.25], ["Ga", "8f", 0.132, 0.4214, 0.1631], ["Ge", "4e", 0, 0.8085, 0.25], ["O", "8f", 0.0977, 0.2574, 0.0468], ["O", "8f", 0.122, 0.4404, 0.4722], ["O", "8f", 0.1275, 0.0841, 0.6891]]}}, "notes_on_the_results": {"notes": ["Through its 8 O, Ca shares edges with 2 Ca, 4 Ga and 3 Ge, and corners with 4 Ga. Through its 5 O, Ga shares edges with 2 Ca and 2 Ga, and corners with 2 Ca, 2 Ga (Ga–O–Ga 132°) and 2 Ge. Through its 4 O, Ge shares edges with 3 Ca, and corners with 4 Ga.", "The formation energy is relative to fcc Ca, α-Ga, diamond Ge and O₂ molecules.", "No moments survive from a start with parallel spins.", "The band gap is indirect, from the zone-boundary point k = (0, 1, 0) to Γ. The least direct gap lies at Γ. Here k is in the reciprocal axes of the conventional cell."]}, "run_times": {"relaxation_and_ground_state": ["The learned potential PET-MAD, first guess at the structure, which DFT may not use (20 atoms): 13 s on 4 vCPUs (AMD EPYC).", "r²SCAN single point (20 atoms, 36 k-points, spin-polarised): 23 s on 4 vCPUs (AMD EPYC).", "r²SCAN single point (20 atoms, 175 k-points): 14 s on 16 vCPUs (AMD EPYC).", "r²SCAN relaxation (20 atoms, 36 k-points, 5 steps): 9 s on 16 vCPUs (Intel Xeon).", "r²SCAN single point with band energies (20 atoms, 36 k-points, bands at 80 k-points): 13 s on 16 vCPUs (AMD EPYC).", "r²SCAN single point with band energies (20 atoms, 36 k-points, bands at 10 k-points): 11 s on 4 vCPUs (AMD EPYC).", "Together these used 13 vCPU-minutes."]}}